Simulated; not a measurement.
{"defect": "a dangling bond on Ge, backed by two Si and one Ge", "passivant": "H", "place": "0.6 Å into the Si₀.₅Ge₀.₅ from interface 2, relaxed Si₀.₅Ge₀.₅(001) under SiO₂", "stack": "SiO₂ on relaxed Si₀.₅Ge₀.₅(001)", "series": ["one dangling bond's passivants (at H112, a dangling bond on Ge, backed by two Si and one Ge) in a stack of SiO₂ on relaxed Si₀.₅Ge₀.₅(001), by the passivant", "H on the dangling bonds in a stack of SiO₂ on relaxed Si₀.₅Ge₀.₅(001)", "H, at the dangling bond that H112 leaves in a stack of SiO₂ on relaxed Si₀.₇₅Ge₀.₂₅(001), and in stacks of the same bonding, by the channel's share of Ge"], "model": "The clean cell has 212 atoms and is 11.1 × 11.1 Å in the plane. It repeats 18 Å of Si₀.₅Ge₀.₅ and 12 Å of amorphous SiO₂, with no vacuum. In the plane the Si₀.₅Ge₀.₅ has r²SCAN's lattice constant (a = 5.550 Å). The alloy is ordered, but its atoms that bond to the film's anions are all Si, and those that bear H are Ge. Its band edges are those of a 16-atom cell, which in r²SCAN lay within 0.06 eV (about 10% of the gap) of the mean of six random 64-atom ones. The film is one small, fully bonded network of about 2.2 g/cm³, which stands in for the glass. The channel's atoms with one, two and three bonds to O number 5, 2 and 1 at interface 1, and 4, 3 and 2 at interface 2. The cell is one of 48 networks that were annealed by switching bonds under a model of springs, with four H atoms on chosen sorts of site. The learned potential PET-MAD relaxed the lowest, and r²SCAN chose among eight for a low energy, a clean gap, a small field in the channel and a usual density. The cell was aged until 47 anneals and pushes with PET-MAD proposed nothing that r²SCAN put 0.01 eV lower. r²SCAN then relaxed its atoms and its period. A real interface has many local structures, and this is only one.", "method": "Plane-wave PAW DFT in our DFT code, with waves that fade out about a cutoff of 510 eV and end at 561, the one k-point (¼, ¼, ¼) and 0.01 eV of Gaussian smearing. The meta-GGA r²SCAN and the screened hybrid HSE06 each relaxed all the atoms, at a fixed lattice. The learned potential PET-MAD, which knows no charge, relaxed 10 starts of the bare defect and 12 with the passivant, and proposed their forms. Rough neutral single points, and then the relaxed states' orbitals, suggested which charges could be stable with the Fermi level between about -1.6 and 2.5 eV on HSE06's scale below. No charge past ±4 was tried, nor past ±2 in a cell that differs from the clean one only by an O atom or an added H. r²SCAN relaxed the likeliest forms, and any that were built by rule, with the charge +1, 0 or −1 when bare and 0 with the passivant. In each charge that the passivated one held, it also relaxed any new form among the lowest two that another learned potential found from those forms and 32 or more distortions. HSE06 relaxed the lowest of them, and further starts. Each charge's lowest state was then solved again with a free spin and a search for lower electronic states. A charge counts only if it stays at the defect, and its periodic images are removed by this study's own solution of Komsa and Pasquarello's model for layered dielectrics. The single points are only of the charges that HSE06 holds. So small a cell can't show a shallow level. A layer's band edges are calculated apart, in the same functional on a k-mesh, and lined up by the potential at its inner atoms. They are the bulk material's, and lack a thin layer's confinement, though a monolayer's are those of the lone sheet. A crystal's have r²SCAN's shift from spin–orbit coupling, which nothing else has, and a glass's lie in the tails of its bands. No energy has vibrations or temperature.", "known_errors": "Against 10 measured activation energies of H₂'s reaction with dangling bonds and of the H's loss, with zero-point terms, HSE06 was 0.35 eV off on average (16% of their size). That missed our marks, but beat predicting no change between like cases. The others' mean misses were: HISS 0.36 eV (17%), r²SCAN 0.39 eV (18%). At the Si and Ge of a channel, its barriers counted from H₂ in the gas were on average 0.33 eV too low (21%), and its energies to free an H atom 0.48 eV too high (18%). Some of the measured barriers count from H₂ dissolved in the oxide, which could move that first error by 0.1 eV (6%) either way. Those are all in Si, SiGe, SiC or SiO₂, and no other material's, passivant's or step's energy was checked. r²SCAN's anharmonic X–H stretches were on average 2.6% from 12 measured ones, some of them on free surfaces. That failed our check, as it did no better between like cases than predicting no change. Against 10 measured levels of dangling bonds at Si and SiC under SiO₂, HSE06 was 0.58 eV off on average (28% of the gap). That failed our check, as it did no better between like cases than predicting no change. On Si its +1/0 levels were on average 0.31 eV too low (28%), and its 0/−1 levels 0.13 eV too high (12%). On SiC those of a C adatom over a second-layer C, which may not be the measured centre, were 2.01 eV too high (62%). Against 46 measured levels of main-group defects in bulk crystals, placed in the middle of such stacks' channels, HSE06 gave a value for 43, and was 0.13 eV off on average (7% of the gap). That missed our marks, but beat predicting no change between like cases. Against 24 measured levels of transition metals placed likewise, HSE06 was 0.18 eV off on average (13% of the gap). That passed our check. Against 9 measured levels in insulators, which are less surely assigned, HSE06 gave a value for 7, and was 0.54 eV off on average (8% of the insulator's calculated gap), mostly too low. That missed our marks, but beat predicting no change between like cases. Against 36 measured valence offsets at insulators, HSE06 was 0.73 eV off on average (36% of their size), mostly too low. That missed our marks, but beat predicting no change between like cases. HSE06's isotropic hyperfine couplings were a median of 22% from 9 measured ones. That missed our marks, but beat predicting no change between like cases. This stack's HSE06 barrier for electrons from Si₀.₅Ge₀.₅ into amorphous SiO₂, as a mean over its interfaces, is 0.82 eV (27%) under one laboratory's measurement. A 4×4 k-mesh moved r²SCAN's formation energies of seven defects by up to 0.03 eV (about 1%) in a stack on Si that is 12 Å wide, and a Si vacancy's by 0.18 eV (about 5%) in one of 11 Å. The search for forms had one round unless the method says two, and it can miss a lower one, above all in a glass. After one round, a harder search put some charge over 0.1 eV lower in r²SCAN in 18 of 70 random defects, by 0.55 eV on average (19% of those formation energies) and up to 1.3. After two, a third round did so in 8 of 50 others, by 0.47 eV on average (23% of those formation energies) and up to 1.0. A state with fewer than two unpaired electrons had our DFT code's light search for lower electronic states, and its standard one lowered none of 180 such states. In 139 defects, VASP's r²SCAN levels on the same structures differed by 0.02 eV on average (0.8% of the first layer's HSE06 gap). In 73 cases drawn at random, a wider search from another seed found a passivated form over 0.1 eV lower in r²SCAN for 21, by up to 3.44 eV (74% of its binding energy). In 69 cases, VASP's r²SCAN binding energy on the same structures differed by 0.03 eV on average (0.5%).", "notes": ["The passivated site is the clean stack's own, which was built round this H.", "In each charge the search preferred forms in which the passivant stays as a cap on that atom. One with other bonds can be lower.", "The lone interstitial: In HSE06's charge +1 it brings the new bonds Si53–H213 and Si62–H213. In HSE06's charge −1 it brings the new bond Si53–H213.", "Bare: At a level outside the gap of Si₀.₅Ge₀.₅, one of the two charges would in time give its carrier to those bands. It stays at the defect here, since this thin cell's gap is wider or its own atoms hold it.", "With the passivant: No other charge was run, as no form had an orbital at the defect that could take one in that range. This cell can't show a shallow level.", "With the passivant: The defect may have further levels in its own layer's wider gap, since a charge whose orbital lies in the bands of Si₀.₅Ge₀.₅ can't be kept on it here."], "conventions": "Edges, levels and orbitals count from each functional's own valence edge of Si₀.₅Ge₀.₅, where that layer comes nearest to the bare defect, though a lone interstitial inside that layer counts from the edge at its own place. A built-in field makes that edge vary with depth, which moves any energy that changes the charge. A binding energy is what it takes to remove the passivant, and a reaction energy is negative where passivation gives energy off. An energy at an edge or at mid-gap has the Fermi level there in Si₀.₅Ge₀.₅, and each defect in its lowest held charge. Atoms keep their numbers in the clean stack, added ones follow those, and z runs across the layers. Each near atom is at its periodic image nearest the defect, so a bond may cross the cell's edge. An IAO charge is an atom's charge in our DFT code's intrinsic atomic orbitals.", "band_edges_eV": {"HSE06": {"Si₀.₅Ge₀.₅": {"valence": 0.0, "conduction": 0.93}, "amorphous SiO₂": {"valence": -4.26, "conduction": 3.21}}, "HISS": {"Si₀.₅Ge₀.₅": {"valence": 0.0, "conduction": 1.18}, "amorphous SiO₂": {"valence": -4.79, "conduction": 3.75}}, "TASK": {"Si₀.₅Ge₀.₅": {"valence": 0.0, "conduction": 0.9}, "amorphous SiO₂": {"valence": -4.02, "conduction": 4.48}}, "r²SCAN": {"Si₀.₅Ge₀.₅": {"valence": 0.0, "conduction": 0.6}, "amorphous SiO₂": {"valence": -3.64, "conduction": 2.73}}, "G₀W₀ from HSE06, in the bulk crystal, on HSE06's scale, with no like correction to the defect's levels": {"known_error": "G₀W₀'s edges aren't shown to be better than the hybrids'. It has no vertex terms or vibrations, its gap of Si is 1.41 eV, or 26% over the 1.12 measured at room temperature, and a start from r²SCAN made seven crystals' gaps 6 to 15% narrower.", "Si₀.₅Ge₀.₅": {"valence": -0.55, "conduction": 0.62}}}, "binding_energy_eV": {"against a free H atom": {"with both in charge 0": {"HSE06": 3.17, "HISS": 3.25, "r²SCAN": 3.19}, "at the valence edge": {"HSE06": 3.17, "HISS": 3.25, "r²SCAN": 3.19}, "at mid-gap": {"HSE06": 3.17, "HISS": 3.25, "r²SCAN": 3.16}, "at the conduction edge": {"HSE06": 2.72, "HISS": 2.86, "r²SCAN": 2.86}}, "against interstitial H, as found at one place 8.6 Å into the Si₀.₅Ge₀.₅": {"at the valence edge, where HSE06 gives that the charge +1": {"HSE06": 2.02, "r²SCAN": 2.12}, "at mid-gap, where HSE06 gives that the charge −1": {"HSE06": 2.29, "r²SCAN": 2.15}, "at the conduction edge, where HSE06 gives that the charge −1": {"HSE06": 1.38, "r²SCAN": 1.55}}}, "reaction_energy_at_mid-gap_eV": {"exchanging atoms with H₂ molecules": {"HSE06": -0.9, "HISS": -0.98, "r²SCAN": -0.82}}, "effect on the gap of Si₀.₅Ge₀.₅": {"bare, it has a deep level in the gap; with the passivant, it is neutral across the gap": ["HSE06", "HISS", "r²SCAN"]}, "lowest_held_charges_as_the_Fermi_level_rises_through_that_gap": {"bare": {"HSE06": ["0", "−1"], "HISS": ["0", "−1"], "TASK": ["0", "−1"], "r²SCAN": ["0", "−1"]}, "passivated": {"HSE06": ["0"], "HISS": ["0"], "r²SCAN": ["0"]}}, "charge_transition_levels_eV": {"bare": {"+1/0": {"HSE06": -0.34, "HISS": -0.26, "TASK": -0.66, "r²SCAN": -0.52}, "0/−1": {"HSE06": 0.48, "HISS": 0.79, "TASK": 0.35, "r²SCAN": 0.26}}, "passivated": "No deep level was found."}, "agreement_of_the_functionals": {"spread_of_the_binding_energy_at_mid-gap": "0.09 eV, or 3% of HSE06's binding energy", "all_give_the_reaction_with_the_elements_one_sign": true, "all_give_one_effect_on_the_gap": true}, "bare_at_mid-gap_in_HSE06": [{"charge": "0", "net_spin_moment_mu_B": 1, "atoms": [{"atom": "Ge5", "bonds_angstrom": {"Si14": 2.411, "Si4": 2.449, "Ge13": 2.461}, "bond_angles_degrees": [103.0, 110.4, 112.3], "iao_charge": -0.09, "iao_charge_in_the_clean_stack": -0.05}], "largest_move_of_a_host_atom_angstrom": {"within 5 Å": 0.05, "beyond": 0.04}, "hirshfeld_spins": {"Ge5": 0.59}, "hyperfine_couplings_MHz": [{"atom": "Ge5", "isotope": "Ge-73", "isotropic": -162.2, "principal_values": [-220.2, -134.1, -132.4]}, {"atom": "Si4", "isotope": "Si-29", "isotropic": -51.4, "principal_values": [-61.9, -46.6, -45.7]}, {"atom": "Si23", "isotope": "Si-29", "isotropic": -25.8, "principal_values": [-34.3, -22.1, -20.9]}, {"atom": "Ge18", "isotope": "Ge-73", "isotropic": -13.4, "principal_values": [-17.0, -11.9, -11.3]}], "localised_orbitals": [{"eV": -0.59, "spin": "up", "filling": 1.0, "share_on_the_near_atoms": 0.45, "largest_shares": {"Ge5": 0.23, "Ge18": 0.04, "Ge13": 0.04}}, {"eV": 0.94, "spin": "down", "filling": 0.0, "share_on_the_near_atoms": 0.77, "largest_shares": {"Ge5": 0.43}}], "included_correction_for_periodic_images_eV": 0.0}], "passivated_in_HSE06": [{"charge": "0", "net_spin_moment_mu_B": 0, "atoms": [{"atom": "Ge5", "bonds_angstrom": {"H112": 1.523, "Si14": 2.417, "Si4": 2.426, "Ge13": 2.473}, "bond_angles_degrees": [102.0, 107.8, 109.9, 111.2, 111.8, 114.1], "iao_charge": -0.05, "iao_charge_in_the_clean_stack": -0.05}, {"atom": "H112", "bonds_angstrom": {"Ge5": 1.523}, "iao_charge": -0.01, "iao_charge_in_the_clean_stack": -0.01}], "distances_across_the_defect_angstrom": {"Ge5–H112": 1.52}, "largest_move_of_a_host_atom_angstrom": {"within 5 Å": 0.0, "beyond": 0.0}, "included_correction_for_periodic_images_eV": 0.0, "near_atoms_angstrom": {"Ge5": [-0.36, -0.26, 0.62], "H112": [0.36, 0.26, -0.62], "Si4": [-2.01, -1.88, -0.12], "Si14": [1.22, -1.25, 2.15], "O157": [1.52, 2.4, -0.14], "Ge13": [-1.38, 1.52, 2.01], "O191": [-2.06, -2.01, -1.75], "O161": [-0.37, 2.67, -2.02], "O207": [2.27, -2.83, -0.47], "Si126": [0.9, 3.36, -1.32], "O111": [-1.64, -3.33, 0.51], "Si8": [2.92, -2.24, 0.91], "O110": [-3.47, -1.56, 0.55], "Si6": [2.51, 3.04, 1.01], "O144": [3.94, -1.05, 0.44], "Si138": [-1.92, 3.11, -2.18], "Si23": [-0.03, -2.77, 3.4], "Ge18": [-2.88, 0.18, 3.38], "O175": [3.72, 1.48, -2.26]}}], "hydrogen's_vibrations_in_r²SCAN": {"charge": "0", "stretches_with_only_that_bond's_atoms_moving_per_cm": [{"bond": "Ge5–H112", "length_angstrom": 1.522, "with_H": {"harmonic": 2149, "anharmonic_fundamental": 2084}, "with_D": {"harmonic": 1531, "anharmonic_fundamental": 1497}}], "harmonic_modes_of_its_H_with_all_other_atoms_held_per_cm": [549, 636, 2137], "their_zero_point_energy_eV": {"H": 0.206, "D": 0.146}}, "run_times": ["r²SCAN relaxation in our DFT code, 31 runs (211 to 213 atoms): 49 to 911 s each on 16 vCPUs (AMD EPYC, AMD EPYC 9755, Intel Xeon).", "search of the defect's forms with the learned potential PET-MAD, 4 runs (211 to 213 atoms): 135 to 270 s each on 16 vCPUs (AMD EPYC, Intel Xeon).", "r²SCAN single point with a search for lower states in our DFT code, 8 runs (211 to 213 atoms): 142 to 346 s each on 16 vCPUs (AMD EPYC, Intel Xeon).", "r²SCAN rough single points on the proposed forms in our DFT code, 10 runs (211 to 213 atoms): 43 to 303 s each on 16 vCPUs (AMD EPYC, Intel Xeon).", "HSE06 relaxation in our DFT code, 11 runs (211 to 213 atoms): 260 to 1,608 s each on 16 vCPUs (AMD EPYC, Intel Xeon).", "HSE06 single point with a search for lower states in our DFT code, 7 runs (211 to 213 atoms): 34 to 37 s each on one H100.", "HISS single point with a search for lower states in our DFT code, 4 runs (211 to 212 atoms): 48 to 49 s each on one H100.", "HISS single point with a search for lower states in our DFT code (212 atoms): 56 s on one H200.", "TASK single point with a search for lower states in our DFT code, 3 runs (211 atoms): 12 to 18 s each on one H100.", "TASK single point with a search for lower states in our DFT code (212 atoms): 108 s on 16 vCPUs (AMD EPYC).", "relaxations with a learned potential, and not DFT, 7 runs (212 to 213 atoms): 5 to 9 s each on one shared H100.", "HSE06 single point with a search for lower states in our DFT code (212 atoms): 1,000 s on 32 vCPUs (AMD EPYC 9755).", "r²SCAN displacements of hydrogen in our DFT code (212 atoms): 483 s on 16 vCPUs (AMD EPYC).", "r²SCAN relaxation in our DFT code, 2 runs (213 atoms): 10 s each on one H100."]}